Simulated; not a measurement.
{"formula": "MgIn4Ga4", "space_group": "I4/mmm", "property": "electric field gradients and quadrupole couplings", "method": {"name": "r²SCAN", "program": "dft", "known_error": "In our tests on 74 crystals, 83 quadrupole couplings of various elements lay typically 10% from the measured ones, and within 25% four times in five, though small ones can be far off."}, "notes": ["The gradients are for atoms at rest. Vzz is the tensor's principal value of largest size. A coupling is the size of eQVzz/h, for the isotope's tabulated quadrupole moment Q (Stone, IAEA, INDC(NDS)-0833, 2021).", "Spin–orbit coupling is left out, which can move the gradients at and beside In. In our tests it moved some heavy elements' by next to nothing, and Bi's in Bi₂Se₃ by over half."], "caution": "Some of these results are doubtful; see the notes after them.", "structure": {"cell": {"a": 9.308, "c": 4.539}, "sites": [["Mg", "2a", 0, 0, 0], ["In", "8h", 0.3308, 0.3308, 0], ["Ga", "8i", 0.3449, 0, 0]], "relaxed_in": "r²SCAN", "starting_structure": "a calculated one from the Alexandria database"}, "values": {"sites": {"Mg": {"Vzz_1e21_V_per_m2": -0.07, "asymmetry": 0.0, "isotope": "25Mg", "quadrupole_coupling_size_MHz": 0.316, "highest_NQR_line_MHz": 0.095}, "In": {"Vzz_1e21_V_per_m2": 2.65, "asymmetry": 0.79, "isotope": "115In", "quadrupole_coupling_size_MHz": 49.6, "highest_NQR_line_MHz": 7.83}, "Ga": {"Vzz_1e21_V_per_m2": 1.56, "asymmetry": 0.91, "Vzz_axis": "along c", "isotope": "69Ga", "quadrupole_coupling_size_MHz": 6.44, "highest_NQR_line_MHz": 3.64}}}, "ground_state": {"method": "r²SCAN", "program": "dft", "energy_above_hull_meV_per_atom": 116, "magnetic_order": "none"}, "notes_on_the_results": {"notes": ["By Löwdin's projections, Ga's p orbital along the axis of Vzz holds 0.57 electrons, and the two across it 0.63 each on average. These counts move charge from anions to cations, so they compare only between sites with like neighbours, and to about 0.03 electron. In our tests an imbalance of under 0.2 electron followed the gradient poorly.", "At Mg and In, a coarser mesh of k-points may change the gradient by up to a quarter, or by 0.04 × 10²¹ V/m² where it is small.", "Where the asymmetry is near 1, Vzz's sign and axis say little."]}, "run_times": {"this_property": ["r²SCAN single point with electric field gradients (9 atoms, 2,187 k-points): 13 s on 16 vCPUs (AMD EPYC).", "r²SCAN single point with electric field gradients (9 atoms, 1,029 k-points): 31 s on 4 vCPUs (AMD EPYC).", "r²SCAN single point (9 atoms, 648 k-points): 25 s on 4 vCPUs (AMD EPYC).", "Together these used 7.2 vCPU-minutes."]}}